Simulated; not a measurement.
{"formula": "HgCo(SeCN)4", "space_group": "I-4", "property": "electric field gradients and quadrupole couplings", "method": {"name": "r²SCAN", "program": "dft", "known_error": "These runs use the DFT code's usual PAW data, as the ground state did."}, "notes": ["The gradients are for atoms at rest. Vzz is the tensor's principal value of largest size. A coupling is the size of eQVzz/h, for the isotope's tabulated quadrupole moment Q (Stone, IAEA, INDC(NDS)-0833, 2021).", "Spin–orbit coupling is left out, which can move the gradients at and beside Hg. In our tests it moved some heavy elements' by next to nothing, and Bi's in Bi₂Se₃ by over half.", "We haven't compared a gradient at Hg with measurement, so the known error doesn't cover it.", "The gradients are those of the magnetic state, whose order, uneven filling of the orbitals or slight distortion can give a site a gradient or an asymmetry that the structure's symmetry forbids. Where it makes a site's atoms differ, the largest is given. An NQR line leaves out the hyperfine field of that order, which would split it.", "The remaining notes are on the crystal's structure and ground state.", "r²SCAN can choose the wrong magnetic order, or give one to a crystal that really has none."], "caution": "The crystal's structure or ground state is in some doubt; see the notes after the results.", "structure": {"cell": {"a": 11.268, "c": 4.876}, "sites": [["Hg", "2a", 0, 0, 0], ["Co", "2c", 0, 0.5, 0.25], ["C", "8g", 0.0693, 0.2851, 0.8924], ["N", "8g", 0.0419, 0.3668, 0.0243], ["Se", "8g", 0.1147, 0.1614, 0.6863]], "relaxed_in": "r²SCAN", "starting_structure": "a calculated one from the Materials Project"}, "values": {"sites": {"Hg": {"Vzz_1e21_V_per_m2": 3.36, "asymmetry": 0.0, "Vzz_axis": "along c", "isotope": "201Hg", "quadrupole_coupling_size_MHz": 31.4, "highest_NQR_line_MHz": 15.7}, "Co": {"Vzz_1e21_V_per_m2": 0.29, "asymmetry": 0.0, "isotope": "59Co", "quadrupole_coupling_size_MHz": 2.92, "highest_NQR_line_MHz": 0.625}, "C": {"Vzz_1e21_V_per_m2": -3.65, "asymmetry": 0.0}, "N": {"Vzz_1e21_V_per_m2": -3.57, "asymmetry": 0.45, "isotope": "14N", "quadrupole_coupling_size_MHz": 1.77, "highest_NQR_line_MHz": 1.52}, "Se": {"Vzz_1e21_V_per_m2": 52.2, "asymmetry": 0.65}}}, "ground_state": {"method": "r²SCAN", "program": "dft", "energy_above_hull_meV_per_atom": 357, "magnetic_order": "ferromagnetic", "kind_of_order_is_decided_in_this_method": false}, "notes_on_the_results": {"notes": ["The remaining notes are on the crystal's structure and ground state.", "The magnetic order is undecided, since the lowest states are too close to rank with confidence.", "The gap depends on the order: in r²SCAN and on the same k-points, another state, with opposed spins and no net moment, has a gap that is 0.08 eV wider.", "Without a U, the gap in r²SCAN of a compound with moments on an open d shell can be several times too narrow."]}, "run_times": {"this_property": ["r²SCAN single point with electric field gradients (14 atoms, 160 k-points, spin-polarised): 6.4 min on 4 vCPUs (Intel Xeon)."]}}